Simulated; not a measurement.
{"formula": "Hf3Ta2Ga3", "space_group": "P6_3/mcm", "property": "relaxed structure and formation energy", "method": {"name": "r²SCAN", "program": "dft", "known_error": "On alloys and other crystals with few anions or none in our tests, it missed measured formation enthalpies by 0.05 eV per atom and volumes by 1.5% on average. Its competing phases and elements may have used any of our builds. Put on one zero, their energies agreed within 0.13 meV per atom in nine of ten, but about one magnetic run in fifty ended in another state."}, "notes": ["A learned potential took the relaxation's first steps, and DFT finished it. No distortion of lower symmetry was looked for, except any that an order of spins or orbitals brings, so the crystal may be unstable against one.", "The values with spin–orbit coupling rest on a further run, with no atom moved. All the others leave it out.", "The hull is built from a list of measured and predicted phases of these elements, in the same method. Most of those were relaxed by a learned potential and then loosely by DFT, which in a few left the potential's cell as it was.", "In our tests the cohesive energies of 22 transition metals missed by 0.4 eV per atom on average, and a compound carries its elements' errors in proportion.", "The states at the Fermi level are averaged over about 0.1 eV.", "The formation energy is relative to hcp Hf, bcc Ta and α-Ga.", "Our list of phases has no other structure of this formula, so none was compared."], "values": {"formation_energy_eV_per_atom": -0.506, "energy_above_hull_meV_per_atom": 0, "cohesive_energy_eV_per_atom": 5.95, "band_gap_eV": 0.0, "states_at_fermi_level_per_eV_per_atom": 0.35, "unenhanced_sommerfeld_coefficient_mJ_per_K2_per_mol_of_atoms": 0.82, "density_g_per_cm3": 12.58, "volume_Å3_per_atom": 18.25, "magnetic_order": "none", "formation_energy_with_spin_orbit_eV_per_atom": -0.508, "band_gap_with_spin_orbit_eV": 0.0, "states_at_fermi_level_with_spin_orbit_per_eV_per_atom": 0.35, "dimensions_of_bonding": 3, "is_polar": false, "nearest_neighbours_Å": {"Ta–Ta": 2.72, "Hf–Ga": 2.73}, "neighbours": {"Hf": "5 Ga (2 at 2.73, 1 at 2.80 and 2 at 2.96 Å), 4 Ta at 3.31 Å and 6 Hf (4 at 3.35 and 2 at 3.38 Å)", "Ta": "2 Ta at 2.72 Å, 6 Ga at 2.77 Å and 6 Hf at 3.31 Å", "Ga": "5 Hf (2 at 2.73, 1 at 2.80 and 2 at 2.96 Å), 4 Ta at 2.77 Å and 2 Ga at 3.17 Å"}, "lowest_mixture_of_other_formulas": [{"formula": "HfGa", "space_group": "I4_1/amd", "share_of_atoms": 0.75, "formation_energy_eV_per_atom": -0.604, "structure_is_by_analogy": true}, {"formula": "Ta", "space_group": "P-42_1m", "share_of_atoms": 0.25, "formation_energy_eV_per_atom": -0.01, "lies_below_the_elements_reference": true, "structure_is_from": "the Materials Project"}], "energy_above_that_mixture_meV_per_atom": -51}, "structure": {"cell": {"a": 7.875, "c": 5.437}, "sites": [["Hf", "6g", 0.2479, 0, 0.25], ["Ta", "4d", "1/3", "2/3", 0], ["Ga", "6g", 0.604, 0, 0.25]], "relaxed_in": "r²SCAN", "before_relaxation": {"source": "a calculated one from the Open Quantum Materials Database", "space_group": "P6_3/mcm", "cell": {"a": 7.91, "c": 5.455}, "sites": [["Hf", "6g", 0.2467, 0, 0.25], ["Ta", "4d", "1/3", "2/3", 0], ["Ga", "6g", 0.6039, 0, 0.25]]}}, "notes_on_the_results": {"notes": ["The HfGa in the mixture lies 29 meV per atom below a measured form, which is in space group Pbcm (COD 1522450).", "The relaxed crystal is itself among the listed phases, one built by analogy with a form of Hf₃Nb₂Ga₃.", "No lower state came from starting with parallel or opposed spins."]}, "run_times": {"relaxation_and_ground_state": ["The learned potential PET-MAD, first guess at the structure, which DFT may not use (16 atoms): 24 s on 4 vCPUs (AMD EPYC).", "r²SCAN single point, 10 runs (16 atoms): from 34 s (200 k-points, light settings) to 2.4 min (175 k-points, spin-polarised, light settings) on 4 vCPUs (Intel Xeon), summing to 12 min.", "r²SCAN single point, 3 runs (spin-polarised, light settings): from 17 s (16 atoms, 175 k-points) to 97 s (32 atoms, 126 k-points) on 16 vCPUs (Intel Xeon), summing to 2.8 min.", "r²SCAN relaxation (16 atoms, 175 k-points, 5 steps): 10 s on 16 vCPUs (Intel Xeon).", "r²SCAN single point with band energies (16 atoms, 175 k-points, bands at 96 k-points): 27 s on 16 vCPUs (Intel Xeon).", "r²SCAN single point with density of states (16 atoms, 96 k-points, 768-point k-mesh for the density of states): 16 s on 16 vCPUs (Intel Xeon).", "r²SCAN+SOC single point with density of states (16 atoms, 96 k-points, 768-point k-mesh for the density of states): 59 s on 16 vCPUs (Intel Xeon).", "Together these used 2.1 vCPU-hours."]}}